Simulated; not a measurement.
{"formula": "Th(TeO3)2", "space_group": "P2_1/c", "property": "spin–orbit splittings at the band edges", "method": {"name": "r²SCAN with spin–orbit coupling", "program": "dft", "known_error": "In our tests on 11 semiconductors with no atom heavier than tellurium, r²SCAN's split-off energies were typically 5% under the measured ones (in Carrier and Wei, arXiv:cond-mat/0403409), while its gaps are usually too narrow, and its spin splittings have had only one test against measurement (Sakano et al., arXiv:1205.3005)."}, "notes": ["The bands, and so the gap, were made self-consistent with spin–orbit coupling, with no atom moved.", "The crystal has an inversion, which with time reversal keeps every level twofold, so no band's spins are split.", "Coordinates of k are in the reciprocal axes of the conventional cell.", "The remaining notes are on the crystal's structure and ground state.", "The gap in r²SCAN is typically 20 to 30% too narrow, by our tests."], "structure": {"cell": {"a": 7.228, "b": 11.294, "c": 8.701, "beta": 124.44}, "sites": [["Th", "4e", 0.2497, 0.0928, 0.0086], ["Te", "4e", 0.2231, 0.074, 0.4576], ["Te", "4e", 0.3014, 0.7222, 0.5654], ["O", "4e", 0.0306, 0.0194, 0.707], ["O", "4e", 0.0716, 0.2192, 0.3967], ["O", "4e", 0.1147, 0.5979, 0.5473], ["O", "4e", 0.3468, 0.0984, 0.3182], ["O", "4e", 0.4625, 0.7478, 0.3205], ["O", "4e", 0.4926, 0.5994, 0.5838]], "relaxed_in": "r²SCAN", "starting_structure": "a calculated one from the Materials Project"}, "values": {"r²SCAN_gap_without_the_coupling_eV": 4.19, "r²SCAN_gap_with_the_coupling_eV": 4.11, "valence_top_at": "zone-boundary point k = (0, 0.5, 0.5)", "conduction_bottom_at": "near k = (0.21, 0, 0)", "valence_spin_splitting_meV": 0, "valence_spin_splitting_coefficient_α_eV_Å": 0, "conduction_spin_splitting_meV": 0, "conduction_spin_splitting_coefficient_α_eV_Å": 0}, "ground_state": {"method": "r²SCAN", "program": "dft", "energy_above_hull_meV_per_atom": 0, "magnetic_order": "none"}, "notes_on_the_results": {"notes": ["Without the coupling, neither edge is a threefold level that lies clear of the other bands, so no split-off energy is given."]}, "run_times": {"this_property": ["r²SCAN+SOC single point with band energies (36 atoms, 20 k-points, with a search for the band edges over many further k-points): 51 s on 16 vCPUs (AMD EPYC)."]}}